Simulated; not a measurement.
{"title": "Ligand's removal by a reducing agent's fragment, on bare Co(0001): first AlMe₂Cl monomer dissociates at its bond to Cl; and in this step the two parts join again and leave", "sort": "ligand's removal by a reducing agent's fragment", "process": "Steps of this sort occur in the reducing step of a metal's deposition. These molecules and this surface are one of many combinations that were calculated for comparison, and need not be a working process.", "equation": "Cl* + AlMe₂* → AlMe₂Cl", "notation": "A star marks what is bound to the surface. Me is methyl.", "surface": "bare Co(0001), carrying the product of AlMe₂Cl → AlMe₂* + Cl*. Its Al atom is bonded to three Co of the face's own", "molecules": ["AlMe₂Cl, chlorodimethylaluminium (DMAC)"], "series": [{"series": "on several surfaces: first AlMe₂Cl monomer dissociates at its bond to Cl; and in this step the two parts join again and leave", "what_changes": "the surface", "here": "bare Co(0001)"}], "method": {"slab": "The slab was cut from the bulk crystal, with 4 atomic layers. The lowest 2 are held at the bulk's places. The cell has r²SCAN+rVV10's own lattice constants. For this record DFT relaxed all but the 32 held atoms of the slab's 74 (AlCo₆₄C₂H₆Cl), in a periodic cell of 9.85 by 9.85 Å at 120° (0.84 nm²) that is 22.5 Å high.", "dft": "Plane-wave PAW DFT in our DFT code, with a cutoff of 510 eV (around which the plane waves fade out), a 3×3 mesh of k-points shifted from Γ by 0.5 and 0.5 of a step, Gaussian smearing of 0.2 eV and a dipole correction. Each gas is one molecule in a box, at the same cutoff. Structures were converged on r²SCAN+rVV10's own forces, to 0.03 eV/Å unless a doubt says otherwise, by our optimiser, in which a learned potential only chooses the next point. Each energy is then a single point with a search for lower electronic states, magnetic ones included. That search keeps the metal's magnetic order.", "search": "Paths were searched with the potential PET-OMat (PET-OMat-S 1.0, learned from PBE with spin), with D3(BJ) added. From 1 choice of reacting atoms it relaxed 282 poses with the bonds half made, tried to climb from 0 of them to saddles, and drove the bonds from 30 other starts, and found 5 paths, repeats included. A second learned potential made 118 further searches for saddles. 5 of the lowest paths were then tried in DFT. A path, or another reaction altogether, may exist.", "zero_point_terms": "They are harmonic, from the vibrations of 16 atoms at and around the reacting bonds, with all the others held. Each is for r²SCAN+rVV10's own states, and needn't suit a method whose value is between others.", "warnings": "The optimiser's points go through the program's interface for dynamics, which can warn of a trajectory's energy whenever the search jumps to an unrelated structure. A real change of electronic state at a given structure shows against its single point, and is then listed as a doubt."}, "known_errors": ["This sort of step hasn't been checked against measurements. Where 17 of our saddles' energies from the gas were set against experiments, mostly for small molecules on silicon and metals, r²SCAN+rVV10 was off by 0.38 eV on average (70% of their mean size), and too low in 16. On the same structures the error was 0.30 eV (55%) in rev-vdW-DF2, 0.28 eV (51%) in RPBE.", "In 97 random steps of this kind, searched with one potential, a second search with twice the tries found a path more than 0.1 eV lower, or one with no barrier, in 16, where barriers averaged 0.9 eV. Three slower ones hadn't ended, and neither search can find a mechanism that wasn't among its routes.", "On our structures, mostly of non-metals, VASP's single points repeated 133 of r²SCAN+rVV10's barriers to 0.008 eV on average (1% of their mean size), and 159 reaction energies to 0.012 eV (1%). A finer k-mesh moved such values by under 0.01 eV on average (under 1%), and by 0.17 eV at most.", "Energies are electronic ones, extrapolated to no smearing, with no zero-point, thermal or entropy terms and no spin–orbit coupling. They hold for this slab and coverage, and the slab's size wasn't varied for this case."], "reacting_bonds": {"where_the_product's_search_began": "from neighbouring sites", "bonds_to_form": ["Al65–Cl74"], "bonds_free_to_break_or_stay": ["Al65–Co53", "Al65–Co56", "Al65–Co57", "Cl74–Co59", "Cl74–Co63", "Cl74–Co64", "C66–Co56"]}, "outcome": "No path for this step was found, so the barrier is unknown. One search ended thus: “The search hadn't ended after 260 DFT calculations.” The product is the lowest that a separate search with the potential found, relaxed by DFT.", "values": [{"quantity": "barrier", "definition": "No path was found.", "eV": null}, {"quantity": "reaction energy", "definition": "The energy of the products apart less that of the surface before the step. It's negative where the step releases energy.", "eV": {"r²SCAN+rVV10": 1.89, "rev-vdW-DF2": 1.56, "RPBE": 0.36}, "zero_point_term_to_add_eV": {"r²SCAN+rVV10": 0.0}}], "states": {"about": "All of these are r²SCAN+rVV10's, unless a key names another method. An atom's number is its place in the cell, and a bonded neighbour is any atom within about 1.3 times the sum of the covalent radii, which at a saddle can be a mere contact. Energies count from the surface before the step, with any arriving gas far away. Atoms' moments are Hirshfeld's. Where a molecule has no bound empty level, its LUMO is a state of its box. A d band's centre is taken from 10 eV below the Fermi level to 5 eV above. The dipole is the whole cell's, and is positive where its positive end is on top.", "in_order": [{"state": "the surface before the step", "is": "a minimum", "energy_eV": 0.0, "lengths_Å": {"Al65–Cl74": 5.52, "Al65–Co53": 2.52, "Al65–Co56": 2.46, "Al65–Co57": 2.47, "Cl74–Co59": 2.35, "Cl74–Co63": 2.35, "Cl74–Co64": 2.34, "C66–Co56": 2.39}, "bonded_neighbours_Å": {"Co53": "9 Co at 2.38 to 2.52, Al65 2.52", "Co56": "9 Co at 2.45 to 2.56, Al65 2.46", "Co57": "9 Co at 2.38 to 2.53, Al65 2.47", "Co59": "Cl74 2.35, 9 Co at 2.42 to 2.54", "Co63": "Cl74 2.35, 9 Co at 2.42 to 2.55", "Co64": "Cl74 2.34, 9 Co at 2.43 to 2.55", "Al65": "C70 1.95, C66 2.03, Co56 2.46, Co57 2.47, Co53 2.52", "C66": "H68 1.10, H67 1.10, H69 1.10, Al65 2.03", "Cl74": "Co64 2.34, Co63 2.35, Co59 2.35"}, "bader_charges_e": {"Co53": -0.35, "Co56": -0.01, "Co57": -0.42, "Co59": 0.12, "Co63": 0.12, "Co64": 0.13, "Al65": 2.13, "C66": -0.74, "Cl74": -0.58}, "moments_muB": {"cell": 114.69, "Co53": 1.66, "Co56": 1.7, "Co57": 1.63, "Co59": 1.79, "Co63": 1.79, "Co64": 1.8, "Al65": -0.09, "C66": -0.01, "Cl74": 0.09}, "work_function_eV": 4.63, "d_band_centres_from_the_fermi_level_eV": {"Co53": -1.79, "Co56": -1.75, "Co57": -1.79, "Co59": -1.81, "Co63": -1.81, "Co64": -1.83}, "cell's_moment_by_method_muB": {"r²SCAN+rVV10": 114.7, "rev-vdW-DF2": 106.0, "RPBE": 107.0}, "dipole_e_Å": 0.25}, {"state": "the surface after the step", "is": "a minimum", "bonded_neighbours_Å": {"Co53": "9 Co at 2.39 to 2.46", "Co56": "9 Co at 2.39 to 2.46", "Co57": "9 Co at 2.39 to 2.46", "Co59": "9 Co at 2.39 to 2.46", "Co63": "9 Co at 2.39 to 2.46", "Co64": "9 Co at 2.39 to 2.46"}, "bader_charges_e": {"Co53": -0.02, "Co56": -0.02, "Co57": -0.02, "Co59": -0.02, "Co63": -0.02, "Co64": -0.02}, "moments_muB": {"cell": 114.57, "Co53": 1.8, "Co56": 1.8, "Co57": 1.8, "Co59": 1.8, "Co63": 1.8, "Co64": 1.8}, "work_function_eV": 5.11, "cell's_moment_by_method_muB": {"r²SCAN+rVV10": 114.6, "rev-vdW-DF2": 106.6, "RPBE": 107.5}, "dipole_e_Å": 0.02}, {"state": "the leaving gas", "is": "a molecule of AlC₂H₆Cl", "lengths_Å": {"Al65–Cl74": 2.11}, "bonded_neighbours_Å": {"Al65": "C66 1.94, C70 1.94, Cl74 2.11", "C66": "H69 1.09, H68 1.09, H67 1.09, Al65 1.94", "Cl74": "Al65 2.11"}, "bader_charges_e": {"Al65": 2.36, "C66": -0.77, "Cl74": -0.85}, "homo_lumo_gap_eV": {"r²SCAN+rVV10": 5.82}}]}, "structures": {"about": "Positions in Å of the reacting groups and the atoms that hold them, with the vacuum along +z. The slab is periodic in its plane, so two bonded atoms may be printed a cell apart. The minima and saddles are r²SCAN+rVV10's.", "the surface before the step": "Co53 -1.25 9.27 11.97; Co56 -0.01 7.08 12.22; Co57 1.24 9.27 11.96; Co59 -1.27 13.49 12.05; Co63 1.27 13.49 12.05; Co64 4.92 7.16 12.05; Al65 0.05 8.71 14.06; C66 0.02 6.75 14.59; H67 -0.87 6.76 15.24; H68 0.92 6.71 15.21; H69 -0.02 5.79 14.06; C70 0.02 9.83 15.66; H71 0.28 10.87 15.44; H72 0.71 9.45 16.42; H73 -0.98 9.82 16.09; Cl74 0.00 14.23 13.88", "the surface after the step": "Co53 3.69 0.71 11.99; Co56 4.92 -1.42 11.99; Co57 6.16 0.71 11.99; Co59 3.69 4.98 11.99; Co63 1.23 -3.55 11.99; Co64 0.00 -1.42 11.99"}, "run_times": ["search for the lowest product with the learned potential PET-OMat and D3(BJ), 2 runs (74 atoms): 76 to 246 s each on 16 vCPUs (Intel Xeon).", "first guesses at the step's saddles with the learned potential PET-OMat and D3(BJ), 3 runs (74 atoms): 164 to 234 s each on 16 vCPUs (AMD EPYC, Intel Xeon).", "relaxations with a learned potential, and not DFT, 2 runs (64 to 74 atoms): 2 to 28 s each on one shared H100.", "checks of the proposed structures with the learned potential PET-OMat and D3(BJ), 4 runs (74 atoms): 19 to 64 s each on 8 vCPUs (AMD EPYC, Intel Xeon).", "r²SCAN+rVV10 relaxation in our DFT code, with the learned potential PET-OMat choosing the steps, 8 runs (64 to 74 atoms): 401 to 3,037 s each on 16 vCPUs (AMD EPYC, Intel Xeon).", "r²SCAN+rVV10 single point in our DFT code, with a search for lower electronic states, 8 runs (64 to 74 atoms): 368 to 613 s each on 16 vCPUs (AMD EPYC, Intel Xeon, Intel Xeon 6975P-C).", "r²SCAN+rVV10 relaxation of a molecule in our DFT code, with the learned potential PET-MAD choosing the steps, 3 runs (10 atoms): 19 to 28 s each on 8 vCPUs (AMD EPYC).", "r²SCAN+rVV10 single point of a molecule in our DFT code, with a search for lower electronic states, 3 runs (10 atoms): 20 to 46 s each on 8 vCPUs (AMD EPYC, AMD EPYC 9755).", "search for the step's paths with the learned potential PET-OMat and D3(BJ), 2 runs (74 atoms): 2,171 to 2,503 s each on 16 vCPUs (AMD EPYC, Intel Xeon).", "searches for saddles and their ends with a learned potential, and not DFT, 4 runs (74 atoms): 12 to 777 s each on one shared H100.", "turning groups about their bonds, with no energies, 2 runs: 2 s each on 4 vCPUs (AMD EPYC, Intel Xeon).", "r²SCAN+rVV10 search for saddles and their ends in our DFT code, with the learned potential PET-OMat choosing the steps, 2 runs (74 atoms): 49,319 to 54,324 s each on 16 vCPUs (Intel Xeon).", "rev-vdW-DF2 single point of a molecule in our DFT code, with a search for lower electronic states (10 atoms): 28 s on 8 vCPUs (AMD EPYC 9755).", "RPBE single point of a molecule in our DFT code, with a search for lower electronic states (10 atoms): 14 s on 8 vCPUs (AMD EPYC 9755).", "rev-vdW-DF2 single point in our DFT code, with a search for lower electronic states, 2 runs (64 to 74 atoms): 173 to 220 s each on 16 vCPUs (AMD EPYC, Intel Xeon 6975P-C).", "RPBE single point in our DFT code, with a search for lower electronic states, 2 runs (64 to 74 atoms): 145 to 258 s each on 16 vCPUs (AMD EPYC, AMD EPYC 9755).", "r²SCAN+rVV10 force constants by finite differences in our DFT code, 2 runs (64 to 74 atoms): 2,450 to 3,108 s each on 16 vCPUs (AMD EPYC, Intel Xeon).", "r²SCAN+rVV10 force constants by finite differences in our DFT code (10 atoms): 349 s on 8 vCPUs (AMD EPYC 9755)."]}